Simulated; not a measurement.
{"formula": "C8H10K2N2Zn", "space_group": "C2/c", "property": "lattice thermal conductivity", "of": {"temperature_K": 600}, "method": {"name": "the phonons' Boltzmann equation with three-phonon, four-phonon and isotope scattering, and wave-like tunnelling between branches, on forces from r²SCAN+rVV10", "program": "The DFT code, phono3py 4.13 and FourPhonon 1.3, with our own scripts for the force constants", "known_error": "In our tests near 300 K, some in PBEsol, crystals that were too anharmonic for this method or had imaginary modes came out at 0.3 to 4 times the measured value."}, "notes": ["An element's sites are numbered in the order in which the structure lists them.", "Wavevectors q are in the reciprocal axes of the conventional cell.", "The remaining notes are on the crystal's structure and ground state.", "The gap in r²SCAN+rVV10 is typically 20 to 30% too narrow, by our tests."], "caution": "Some of these results are doubtful; see the notes after them.", "values": {"conductivity_W_per_m_K": null}, "structure": {"cell": {"a": 14.693, "b": 12.473, "c": 7.048, "beta": 111.52}, "sites": [["K", "4c", 0.25, 0.25, 0], ["K", "4e", 0, 0.1121, 0.25], ["Zn", "4e", 0, 0.8196, 0.25], ["C", "8f", 0.0752, 0.2656, 0.6118], ["C", "8f", 0.0994, 0.0889, 0.96], ["C", "8f", 0.1259, 0.3039, 0.5241], ["C", "8f", 0.1607, 0.0329, 0.0853], ["N", "8f", 0.119, 0.4199, 0.0441], ["H", "8f", 0.059, 0.3873, 0.0616], ["H", "8f", 0.1028, 0.4174, 0.8907], ["H", "8f", 0.1189, 0.499, 0.0789], ["H", "8f", 0.1692, 0.3364, 0.4446], ["H", "8f", 0.2126, 0.0172, 0.6964]], "relaxed_in": "r²SCAN+rVV10", "starting_structure": "a measured one from the Crystallography Open Database"}, "ground_state": {"method": "r²SCAN+rVV10", "program": "dft", "energy_above_hull_meV_per_atom": 384, "magnetic_order": "none"}, "notes_on_the_results": {"notes": ["The conductivity isn't settled, since in displacements as large as thermal motion's at 600 K the cubic forces are 30.1% of the harmonic ones, and we trust force constants of the lattice at rest only up to 30%. The fitted force constants give no imaginary phonon.", "Its phonons' widths are on average 98.3% of their frequencies, counting none as over 100%, where we trust this perturbation theory only up to 8%. Without four-phonon scattering, whose calculated rates are unsure once they are so high, the mean width would be 16.7%. The solution itself came to 2.27 W/(m K), as a mean over directions. That and the figures below may be far off, and count as no values. In our tests, crystals that were too anharmonic mostly came out at 0.4 to 0.9 times their measured conductivities, but CuI at 4 times. The force constants were fitted to the forces in 70 randomly displaced supercells, with Born charges found by perturbation theory with r²SCAN.", "By direction, the solution came to 2.47 W/(m K) along a, 1.80 along b and 2.90 along c, and its principal values are 1.80, 1.95 and 3.05. The lowest lies along b.", "The heat capacity is 2.27 MJ/(m³ K). In displacements as large as classical thermal motion's, the cubic forces are 30% of the harmonic ones. The strongest bonds set that figure, which says little of a loosely held atom. Over all the modes, most of which carry little heat, the phonons' widths are on average 98.3% of their frequencies, and would be 16.7% without four-phonon scattering. Four-phonon collisions make 99% of the scattering of those that carry the heat.", "Half of the heat is carried by phonons below 28 cm⁻¹, and nine tenths below 249, in a spectrum that reaches 3530 and whose widest gap runs from 2012 to 3358. Half is carried by free paths of over 0.02 nm, in modes that hold 0.22% of the heat capacity. Half is carried by phonons that are faster than 1.7 km/s, and half by those that live longer than 0.01 ps. These medians follow whichever modes still carry the heat, so more scattering can raise them.", "By frequency, in steps of 100 cm⁻¹ from zero, the shares of the heat are 88, 2, 0, 2, 0, 0, 1 and 4%, with 3% above 800. By branch, counted from the lowest at each wavevector, the first 6 carry 14, 42, 23, 1, 1 and 4%, and the other 132 together 15%.", "These are the 8 modes with the largest shares of the heat on this mesh of 90 wavevectors, each with its number of equivalent wavevectors, its frequency, speed and lifetime, and their joint share: branch 3 at q = (1/3, 0, 0), ×2, 29 cm⁻¹, 3.5 km/s, 0.01 ps, 12.0%; branch 2 at q = (0, 1/3, 1/5), ×4, 27 cm⁻¹, 1.7 km/s, 0.02 ps, 8.5%; branch 2 at q = (0, 0, 1/5), ×2, 23 cm⁻¹, 2.2 km/s, 0.02 ps, 8.0%; branch 2 at q = (1/3, 0, 0), ×2, 16 cm⁻¹, 1.9 km/s, 0.03 ps, 7.8%; branch 2 at q = (1/3, 0, −1/5), ×2, 16 cm⁻¹, 1.4 km/s, 0.03 ps, 5.9%; branch 3 at q = (1/3, 0, −1/5), ×2, 35 cm⁻¹, 3.0 km/s, 0.01 ps, 4.5%; branch 2 at q = (0, 1/3, 0), ×2, 18 cm⁻¹, 1.8 km/s, 0.01 ps, 4.1%; branch 1 at q = (1/3, 1/3, −1/5), ×4, 23 cm⁻¹, 2.0 km/s, 0.01 ps, 3.4%. The modes nearest Γ also stand for the longer waves that the mesh misses, so their shares, and those of the lowest frequencies, depend on the mesh. The four-phonon rates are sampled at random, so the lifetime and share of a mode that is scattered mostly that way can be far off.", "It would be 6% higher without four-phonon scattering, the same with one isotope of each element, and the same by relaxation times. Tunnelling between modes gives 100% of it, or 2.3 W/(m K), which is left out of the shares of the heat above. In grains of 100 nm, whose walls scatter every phonon, it is 2.27 W/(m K), or 100% as much. That includes 2.3 W/(m K) of tunnelling, which was calculated again with the walls' scattering added to the modes' widths. Of the heat in those grains, tunnelling aside, half is carried below 28 cm⁻¹ and nine tenths below 249, and the lowest three branches carry 79%. With tunnelling, the conductivity within such a grain is 2.47 W/(m K) along a, 1.80 along b and 2.90 along c. Tunnelling isn't calculated again for the mean values without four-phonon scattering and with one isotope of each element, but is held at 2.3 W/(m K).", "By the fitted force constants, the lowest optical mode at Γ is 47 cm⁻¹, with 51% of its kinetic energy on K (50% on K1), 25% on N and 11% on Zn; and the lowest mode of the waves that double the cell, at q = (1/2, 1/2, 1/2), is 24 cm⁻¹, with 37% of its kinetic energy on C (10% on C1 and 10% on C3), 27% on Zn and 25% on K (14% on K2 and 12% on K1). Under 40 cm⁻¹ the fit can be off by tens of cm⁻¹, and can hide a weak instability. A mode can be low because its atoms are heavy, so these shares needn't show which atom is held most loosely.", "At 600 K its phonons are strongly damped. Heat then also shifts their frequencies, which is left out, and can change the value by a third or more. The widths and the four-phonon share may be too high, and the conductivity too low, since the crystal has stiff bonds, with phonons up to 3530 cm⁻¹, and where such bonds swing, as in a molecular ion, this method can overstate four-phonon scattering. Hydrogen's zero-point motion is large, and its effect on the force constants is left out. In our test, r²SCAN gave LiH 1.5 times its measured conductivity, and NaH 3 times a pressed pellet's.", "In its harmonic spectrum, by frozen waves, a mode at Γ or on the zone's boundary is too soft, beside the calculation's noise, to be sure of its frequency or that it's real.", "The remaining notes are on the crystal's structure and ground state.", "Its volume ends 7% smaller than in the measured structure from which it began."]}, "run_times": {"this_property": ["Drawing of randomly displaced supercells: 9 s on 4 vCPUs (AMD EPYC).", "r²SCAN+rVV10 single point, 74 runs: from 6 s (138 atoms, 2 k-points) to 31 s (230 atoms, 4 k-points) on 16 vCPUs, summing to 19 min.", "r²SCAN DFPT permittivity and Born charges with their ground state (46 atoms, 18 k-points, further k-points of its own for the field's response): 19 s on 16 vCPUs (AMD EPYC).", "phono3py and FourPhonon, phonon Boltzmann transport with three-phonon scattering and randomly sampled four-phonon processes, after a fit of force constants to given forces (46 atoms, 90 three-phonon q-points): 18 min on 16 vCPUs (Intel Xeon).", "Together these used 9.9 vCPU-hours."]}}